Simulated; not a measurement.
{"formula": "Y3ScIn12", "space_group": "P4/mmm", "property": "surface energy and work function", "of": {"face": "(1 0 0)", "terminations": ["8 In, with Y3ScIn4 at 2.29 Å beneath it as cut", "Y3ScIn4, with 8 In at 2.29 Å beneath it as cut"]}, "method": {"name": "r²SCAN on a slab", "program": "dft", "known_error": "In our r²SCAN tests, work functions were 0.2 eV too low on average and up to 0.7 (37 faces of 16 crystals), and five elements' mean surface energies within 21% of measurement; compounds' are untested."}, "notes": ["The surface stress is rough: in our test on one face of a metal, it went from 0.8 to 1.9 N/m with the mesh and the thickness.", "The slab's two sides differ, so its energy and stress are their means, and any pair of numbers is in the order of the terminations.", "The slab is bare and stoichiometric. A learned potential (PET-OMat) chose its cut and starting positions, from which r²SCAN relaxed it, with its middle held. A reconstruction may have been missed, and no other thickness was tried."], "values": {"mean_surface_energy_J_per_m2": 0.84, "work_function_eV": [4.23, 3.47], "mean_tensile_surface_stress_averaged_over_directions_N_per_m": 1.9, "outer_atoms_move_out_from_slab_middle_A": [{"In": 0.1}, {"Y": -0.06, "Sc": -0.23, "In": 0.07}]}, "structure": {"cell": {"a": 4.585, "c": 18.319}, "sites": [["Y", "1a", 0, 0, 0], ["Y", "2g", 0, 0, 0.2539], ["Sc", "1b", 0, 0, 0.5], ["In", "1c", 0.5, 0.5, 0], ["In", "1d", 0.5, 0.5, 0.5], ["In", "2h", 0.5, 0.5, 0.2522], ["In", "4i", 0, 0.5, 0.1267], ["In", "4i", 0, 0.5, 0.3806]], "relaxed_in": "r²SCAN", "starting_structure": "a calculated one from the Alexandria database", "slab": {"atoms": 48, "thickness_A": 13.8, "surface_cell": {"a": 4.59, "b": 18.32, "gamma": 90.0}}}, "ground_state": {"method": "r²SCAN", "program": "dft", "energy_above_hull_meV_per_atom": 1, "magnetic_order": "none"}, "notes_on_the_results": {"notes": ["The cut breaks 19.0 In–In (3.17 to 3.29 Å), 14.3 Y–In (3.24 to 3.27 Å) and 4.8 Sc–In (3.17 to 3.24 Å) bonds per nm², for the two new faces together."]}, "run_times": {"this_property": ["The learned potential PET-OMat, first guess at the structure, which DFT may not use (16 atoms): 7 s on 4 vCPUs (AMD EPYC).", "The learned potential PET-OMat, screening and relaxations of candidate slabs, 4 runs: from 26 s (at most 112 atoms, 1 face) to 3.3 min (at most 112 atoms, 14 faces) on 16 vCPUs, summing to 5.4 min.", "r²SCAN relaxation in a fixed cell, 4 runs (cell with vacuum): from 16 s (16 atoms, 64 k-points, 5 steps) to 3.2 min (64 atoms, 12 k-points, 6 steps) on 16 vCPUs, summing to 4.5 min.", "r²SCAN single point, 7 runs: from 13 s (16 atoms, 144 k-points, cell with vacuum) to 1.8 min (48 atoms, 36 k-points, cell with vacuum) on 16 vCPUs, summing to 5.5 min.", "Together these used 4.1 vCPU-hours.", "These runs were for 4 cuts of its faces together."]}}